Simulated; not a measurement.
{"formula": "SnS", "space_group": "P6_3mc", "property": "optical response and colour of a metal", "method": {"name": "r²SCAN+rVV10", "program": "dft", "known_error": "In our tests on 21 metals, its reflectance near 633 nm missed the measured one by 4 percentage points in the median, but by 19 to 28 in copper, TiN and AuAl₂, and in an earlier test by 38 in VN."}, "notes": ["The spectrum is that of independent particles, without local fields or spin–orbit coupling. The free electrons' damping isn't calculated, but taken as 0.1 eV. The transitions between bands are smeared by 0.1 eV, and their lifetimes, which would smooth peaks and dips, are left out.", "A reflectance is a flat surface's at normal incidence, and the colour is that of its mirror reflection in daylight. They and ε are means over polarisations. The film is free-standing and has that mean ε, and the sunlight is AM1.5G. The sphere is far smaller than the wavelength, and a value for a range is a mean over photon energy.", "Local fields would change ε most for light polarised perpendicular to its layers."], "caution": "Some of these results are doubtful; see the notes after them.", "values": {"unscreened_plasma_energy_of_free_electrons_eV": null, "polarisation_of_plasmon_and_onset": "none, as they are those of the mean ε", "lowest_plasmon_eV": null, "interband_onset_eV": 1.82, "reflectance_percent": {"450 nm": 36, "550 nm": 37, "633 nm": 34, "650 nm": 33}, "permittivity_at_633_nm": {"ε1": 14, "ε2": 1.7}, "interband_ε2": {"0.5 eV": 0.0, "0.75 eV": 0.0, "1 eV": 0.01, "1.25 eV": 0.42, "1.5 eV": 0.63, "2 eV": 1.9, "3 eV": 8.9, "5 eV": 15}, "colour_CIELAB": {"L*": 67, "a*": -2, "b*": 0, "C*": 2}, "sunlight_absorbed_by_an_opaque_piece_percent": 68, "daylight_through_a_10_nm_film_percent": 46, "width_of_hyperbolic_range_eV": 0.0, "absorption_of_a_small_sphere_in_water_um2_per_um3": {"400 to 700 nm": 4.5, "700 to 1350 nm": 0.28}, "mean_interband_ε2_from_800_to_2500_nm": 0.2}, "structure": {"cell": {"a": 3.797, "c": 8.699}, "sites": [["Sn", "2a", 0, 0, 0], ["S", "2b", "1/3", "2/3", 0.1675]], "relaxed_in": "r²SCAN+rVV10", "starting_structure": "a calculated one from the Alexandria database"}, "ground_state": {"method": "r²SCAN+rVV10", "program": "dft", "energy_above_hull_meV_per_atom": 108, "magnetic_order": "none"}, "notes_on_the_results": {"notes": ["In this method it is a semimetal, whose few free carriers depend on how the Fermi level is smeared. Their plasma energy comes out about 0.2 eV (0.2 across c and 0.3 along c), which is too rough to count as a value, and the plasmon gets none either.", "Up to 8 eV, the mean ε₂ of the transitions between bands has local peaks of 16 at 3.3 eV, 15 at 5.0 eV and 12 at 6.2 eV. It first reaches 1 at 1.82 eV.", "Between 0.5 and 5 eV, a small sphere of it in water absorbs with its most prominent peak at 3.89 eV, where its cross-section for each volume is 36 μm² per μm³ and ε is −1.7 + 5.2i for the polarisation that absorbs most. The sphere's plasmon needs ε₁ near −3.5 and a small ε₂.", "From 3.47 eV to 3.95 eV, ε₁ is negative for one polarisation and positive for another, and that is the widest of several such stretches. But to count as hyperbolic it has to be larger in size than ε₂ in both, and no such range is 0.05 eV wide. Within that stretch it comes nearest at 3.80 eV, where ε is 8.2 + 9.1i across c and −3.7 + 7.5i along c.", "The remaining notes are on the crystal's structure and ground state.", "The crystal lies 108 meV per atom above another structure of this formula, a measured one (COD 8104281) in space group Pnma.", "The ground state's bands, in r²SCAN+rVV10, touch or overlap only slightly, and that functional can close a real gap."]}, "run_times": {"this_property": ["r²SCAN+rVV10 single point with independent-particle optics (4 atoms, 720 k-points, 51 bands, k·p interpolation between the k-points): 19 s on 4 vCPUs (AMD EPYC)."]}}